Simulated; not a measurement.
{"formula": "Pd2Pt4Sn", "space_group": "P1", "property": "plasma frequency and Fermi velocity", "method": {"name": "r²SCAN", "program": "The DFT code and BoltzTraP2 26.3.1", "known_error": "In our tests on 28 metals, its plasma frequencies missed the measured ones by 13% in the median and were mostly too high, most of all in the magnets Fe and FeSn, at 1.7 and 2.6 times the measured."}, "notes": ["BoltzTraP2 interpolated the bands from 11832 irreducible k-points. The sums over the Fermi surface are at 300 K, without spin–orbit coupling. The plasma frequency is Drude's, unscreened. All electrons are taken to have one mean free path λ, which isn't calculated. Correlations that make electrons heavier are left out."], "structure": {"cell": {"a": 5.488, "b": 6.663, "c": 7.316, "alpha": 63.34, "beta": 69.04, "gamma": 73.87}, "sites": [["Pd", "1a", 0, 0, 0], ["Pd", "1a", 0.0873, 0.377, 0.0377], ["Pd", "1a", 0.3743, 0.5239, 0.6092], ["Pd", "1a", 0.8576, 0.4266, 0.7198], ["Pt", "1a", 0.147, 0.5689, 0.2923], ["Pt", "1a", 0.2903, 0.1403, 0.5745], ["Pt", "1a", 0.5149, 0.093, 0.8926], ["Pt", "1a", 0.5751, 0.2864, 0.1444], ["Pt", "1a", 0.6667, 0.6573, 0.1856], ["Pt", "1a", 0.7228, 0.8551, 0.4307], ["Pt", "1a", 0.8037, 0.2372, 0.4653], ["Pt", "1a", 0.9415, 0.8115, 0.7482], ["Sn", "1a", 0.2373, 0.9514, 0.3169], ["Sn", "1a", 0.4271, 0.709, 0.863]], "relaxed_in": "r²SCAN", "starting_structure": "a calculated one from the Alexandria database"}, "values": {"plasma_frequency_eV": 2.72, "rms_fermi_velocity_1e5_m_per_s": 2.1, "resistivity_times_mean_free_path_1e-16_ohm_m2": 16.2, "lowest_plasma_frequency_eV": 2.23, "highest_plasma_frequency_eV": 3.06, "resistivity_times_mean_free_path_along_best_axis_1e-16_ohm_m2": 13.0, "resistivity_times_mean_free_path_along_worst_axis_1e-16_ohm_m2": 21.7}, "ground_state": {"method": "r²SCAN", "program": "dft", "energy_above_hull_meV_per_atom": 62, "magnetic_order": "none"}, "notes_on_the_results": {"notes": ["The plasma frequency is 3.06 eV at 15° from [111], 2.80 at 15° from the normal to the ab plane and 2.23 at 5° from [1−10], with a root mean square of 2.72. On their own k-mesh, these sums have 1.01 states per eV and atom at the Fermi level.", "The resistivity times λ is 13.0 × 10⁻¹⁶ Ω m² at 17° from [111], 15.9 at 16° from the normal to the ab plane and 21.7 at 8° from [1−10], with a harmonic mean of 16.2."]}, "run_times": {"this_property": ["r²SCAN single point with band energies, 29 runs (14 atoms, 240 k-points): from 77 s (bands at 197 k-points) to 3.6 min (bands at 788 k-points) on 16 vCPUs (Intel Xeon), summing to 73 min.", "BoltzTraP2, band interpolation and Boltzmann transport, 3 runs (14 atoms, 10 bands): from 6 s (197 irreducible k-points) to 10 s (1,437 irreducible k-points) on 4 vCPUs (AMD EPYC), summing to 23 s.", "BoltzTraP2, band interpolation and Boltzmann transport, 2 runs (14 atoms, 10 bands): 37 s (4,052 irreducible k-points) and 4.7 min (11,832 irreducible k-points) on 32 vCPUs (AMD EPYC).", "Together these used 22 vCPU-hours."]}}